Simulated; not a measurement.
{"formula": "C12H8MoN2O4Zn", "space_group": "P2_1/m", "property": "band gap under pressure", "method": {"name": "r²SCAN+rVV10, from cells of slightly less and more volume with the shape and atoms relaxed, at 0 K", "program": "dft", "known_error": "In our tests of r²SCAN on nine mostly stiff crystals without moments, the gap's dE/d ln V was on average 1.0 eV from the measured one and its dE/dP 7 meV per GPa, though a soft crystal's error per GPa can be many times that."}, "notes": ["Its molecules, chains or layers are only weakly bound to one another, so the modulus, and any slope per GPa, is rough.", "The remaining notes are on the crystal's structure and ground state.", "The gap in r²SCAN+rVV10 is typically 20 to 30% too narrow, by our tests."], "caution": "Some of these results are doubtful; see the notes after them.", "structure": {"cell": {"a": 8.681, "b": 6.336, "c": 10.572, "beta": 100.53}, "sites": [["N", "2e", 0.0669, 0.25, 0.3811], ["N", "2e", 0.1422, 0.25, 0.1461], ["H", "2e", 0.1325, 0.25, 0.5777], ["H", "2e", 0.1169, 0.25, 0.8273], ["H", "2e", 0.3079, 0.25, 0.0292], ["H", "2e", 0.5497, 0.25, 0.1894], ["H", "2e", 0.6183, 0.25, 0.9729], ["H", "2e", 0.6356, 0.25, 0.4299], ["H", "2e", 0.8272, 0.25, 0.8361], ["H", "2e", 0.8562, 0.25, 0.6173], ["Zn", "2e", 0.2896, 0.25, 0.3306], ["Mo", "2e", 0.4952, 0.25, 0.6768], ["C", "2e", 0.0331, 0.25, 0.4985], ["C", "2e", 0.0733, 0.25, 0.917], ["C", "2e", 0.1835, 0.25, 0.0318], ["C", "2e", 0.671, 0.25, 0.1774], ["C", "2e", 0.7093, 0.25, 0.0584], ["C", "2e", 0.7565, 0.25, 0.4161], ["C", "2e", 0.7893, 0.25, 0.2906], ["C", "2e", 0.8692, 0.25, 0.0431], ["C", "2e", 0.8787, 0.25, 0.5197], ["C", "2e", 0.9163, 0.25, 0.9226], ["C", "2e", 0.9485, 0.25, 0.2784], ["C", "2e", 0.9888, 0.25, 0.1529], ["O", "2e", 0.3568, 0.25, 0.775], ["O", "2e", 0.3972, 0.25, 0.5148], ["O", "4f", 0.3847, 0.5201, 0.2908]], "relaxed_in": "r²SCAN+rVV10", "starting_structure": "a measured one from the Crystallography Open Database"}, "values": {"gap_slope_with_pressure_meV_per_GPa": -182, "gap_slope_with_log_volume_eV": 3.84, "least_direct_gap_slope_with_log_volume_eV": 3.04, "hydrostatic_bulk_modulus_GPa": 21.1}, "ground_state": {"method": "r²SCAN+rVV10", "program": "dft", "energy_above_hull_meV_per_atom": 165, "band_gap_eV": 2.81, "magnetic_order": "none"}, "notes_on_the_results": {"notes": ["With 2% less and more volume (steps of 0.02 in ln V), and the shape and atoms relaxed, the pressure changes by +0.46 and −0.38 GPa, which is a bulk modulus of 21.1 GPa. Each 1% of volume changes a by 0.18%, b by 0.38% and c by 0.45%, and the angles too.", "The r²SCAN+rVV10 gap changes by −77 meV when squeezed and by +77 meV when stretched, so dE/d ln V is 3.84 eV and dE/dP is −181.6 meV per GPa.", "The least direct gap changes by −58 meV when squeezed and by +64 meV when stretched, so its dE/d ln V is 3.04 eV and its dE/dP is −143.9 meV per GPa.", "In this method a strain lowers the structure's energy, so it is mechanically unstable, and these results are for it with its symmetry kept."]}, "run_times": {"this_property": ["r²SCAN+rVV10 relaxation in a fixed cell, 9 runs (56 atoms, 72 k-points): from 47 s (3 steps) to 2.4 min (6 steps) on 16 vCPUs (Intel Xeon), summing to 11 min.", "r²SCAN+rVV10 single point with band energies, 3 runs (56 atoms, 18 k-points, bands at 40 k-points): 22 to 32 s each on 16 vCPUs (Intel Xeon), summing to 84 s.", "Together these used 3.3 vCPU-hours."]}}